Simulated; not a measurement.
{"formula": "Hf3FeNi12", "space_group": "P4/mmm", "property": "relaxed structure and formation energy", "method": {"name": "r²SCAN", "program": "dft", "known_error": "On magnetic metals in our tests, it missed measured formation enthalpies by 0.08 eV per atom and volumes by 2% on average. Its competing phases and elements may have used any of our builds. Put on one zero, their energies agreed within 0.13 meV per atom in nine of ten, but about one magnetic run in fifty ended in another state."}, "notes": ["A learned potential took the relaxation's first steps, and DFT finished it. No distortion of lower symmetry was looked for, except any that an order of spins or orbitals brings, so the crystal may be unstable against one.", "The values with spin–orbit coupling rest on a further run, with no atom moved and the spins started along c. All the others leave it out.", "The hull is built from a list of measured and predicted phases of these elements, in the same method. Most of those were relaxed by a learned potential and then loosely by DFT, which in a few left the potential's cell as it was.", "In our tests the cohesive energies of 22 transition metals missed by 0.4 eV per atom on average, and a compound carries its elements' errors in proportion.", "The states at the Fermi level are averaged over about 0.1 eV.", "A label such as Hf1 counts that element's sites, in the structure's order.", "Our list of phases has no other structure of this formula, so none was compared.", "r²SCAN puts the magnetic metals Cr, Fe and Co too low in energy beside many of their compounds, so one that has been made can seem unstable, most of all where that element is among its competing phases. In our tests, the formation energies of CoSb, Co₂P, Zr₂Co, HfCo₂, FeGe, FeSi and Cr₃Si lay about 0.1 to 0.2 eV per atom above measured ones, but those of Pt's alloys with Cr or Fe (CrPt₃, FePt, FePt₃ and Fe₃Pt) lay about as far below.", "r²SCAN can give a metal moments that are too large, or that the real one lacks, and can choose the wrong order."], "caution": "Some of these results are doubtful; see the notes after them.", "values": {"formation_energy_eV_per_atom": -0.372, "energy_above_hull_meV_per_atom": 36, "cohesive_energy_eV_per_atom": 5.35, "band_gap_eV": 0.0, "states_at_fermi_level_per_eV_per_atom": 0.25, "unenhanced_sommerfeld_coefficient_mJ_per_K2_per_mol_of_atoms": 0.59, "density_g_per_cm3": 11.05, "volume_Å3_per_atom": 12.17, "magnetic_order": "antiferromagnetic", "kind_of_order_is_decided_in_this_method": false, "net_moment_μB_per_formula_unit": 0.0, "formation_energy_with_spin_orbit_eV_per_atom": -0.377, "band_gap_with_spin_orbit_eV": 0.0, "states_at_fermi_level_with_spin_orbit_per_eV_per_atom": 0.25, "dimensions_of_bonding": 3, "is_polar": false, "nearest_neighbours_Å": {"Fe–Ni": 2.47, "Ni–Ni": 2.47, "Hf–Ni": 2.59}, "neighbours": {"Hf1 and Hf2": "12 Ni at 2.59 to 2.63 Å [cuboctahedron]", "Fe": "12 Ni (8 at 2.47 and 4 at 2.59 Å) [cuboctahedron]", "Ni1 and Ni3": "4 Hf at 2.59 Å and 8 Ni at 2.60 to 2.64 Å [cuboctahedron]", "Ni2": "8 Ni at 2.47 Å and 4 Fe at 2.59 Å [cuboctahedron]", "Ni4": "8 Ni (4 at 2.59, 2 at 2.60 and 2 at 2.61 Å) and 4 Hf (2 at 2.61 and 2 at 2.63 Å) [cuboctahedron]", "Ni5": "2 Fe at 2.47 Å, 8 Ni (2 at 2.47, 4 at 2.59 and 2 at 2.64 Å) and 2 Hf at 2.61 Å [cuboctahedron]"}, "shortest_distances_of_other_pairs_Å": {"Hf–Fe": 3.51, "Hf–Hf": 3.66, "Fe–Fe": 3.66}, "lowest_mixture_of_other_formulas": [{"formula": "HfNi3", "space_group": "P6_3/mmc", "share_of_atoms": 0.75, "formation_energy_eV_per_atom": -0.501}, {"formula": "FeNi3", "space_group": "Pm-3m", "share_of_atoms": 0.25, "formation_energy_eV_per_atom": -0.13, "structure_is_from": "the Materials Project"}], "energy_above_that_mixture_meV_per_atom": 36}, "structure": {"cell": {"a": 3.663, "c": 14.505}, "sites": [["Hf", "1a", 0, 0, 0], ["Hf", "2g", 0, 0, 0.2577], ["Fe", "1b", 0, 0, 0.5], ["Ni", "1c", 0.5, 0.5, 0], ["Ni", "1d", 0.5, 0.5, 0.5], ["Ni", "2h", 0.5, 0.5, 0.2551], ["Ni", "4i", 0, 0.5, 0.128], ["Ni", "4i", 0, 0.5, 0.3857]], "relaxed_in": "r²SCAN", "before_relaxation": {"source": "a calculated one from the Alexandria database", "space_group": "P4/mmm", "cell": {"a": 3.69, "c": 14.699}, "sites": [["Hf", "1a", 0, 0, 0], ["Hf", "2g", 0, 0, 0.2579], ["Fe", "1b", 0, 0, 0.5], ["Ni", "1c", 0.5, 0.5, 0], ["Ni", "1d", 0.5, 0.5, 0.5], ["Ni", "2h", 0.5, 0.5, 0.2546], ["Ni", "4i", 0, 0.5, 0.1278], ["Ni", "4i", 0, 0.5, 0.385]]}}, "notes_on_the_results": {"notes": ["The formation energy is relative to hcp Hf, ferromagnetic bcc Fe and ferromagnetic fcc Ni.", "The relaxed crystal is itself among the listed phases, one from Alexandria.", "The magnetic order is undecided, since the lowest states are too close to rank with confidence."]}, "run_times": {"relaxation_and_ground_state": ["The learned potential PET-OMat, first guess at the structure, which DFT may not use (16 atoms): 9 s on 4 vCPUs (AMD EPYC).", "r²SCAN single point, 4 runs (16 atoms): from 27 s (256 k-points, light settings) to 75 s (256 k-points, spin-polarised, light settings) on 4 vCPUs (Intel Xeon), summing to 3.1 min.", "r²SCAN single point, 9 runs (spin-polarised): from 32 s (32 atoms, 128 k-points, light settings) to 3.5 min (32 atoms, 648 k-points) on 16 vCPUs (Intel Xeon), summing to 13 min.", "r²SCAN relaxation (16 atoms, 196 k-points, spin-polarised, 5 steps): 22 s on 16 vCPUs (Intel Xeon).", "r²SCAN single point with band energies (32 atoms, 648 k-points, bands at 96 k-points, spin-polarised): 4.2 min on 16 vCPUs (Intel Xeon).", "r²SCAN single point with density of states (32 atoms, 64 k-points, 512-point k-mesh for the density of states, spin-polarised): 94 s on 16 vCPUs (Intel Xeon).", "r²SCAN+SOC single point with density of states (32 atoms, 64 k-points, 512-point k-mesh for the density of states): 13 min on 16 vCPUs (Intel Xeon).", "Together these used 8.7 vCPU-hours."]}}